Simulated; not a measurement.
{"formula": "CdO", "space_group": "Fm-3m", "property": "point defect", "of": {"defect": "F on O's site"}, "method": {"name": "r²SCAN supercell at one k-point, searched from several starting structures in PBEsol, corrected for its size, and set against HSE06's band edges, with the energies of the states that are stable or nearly so from a larger supercell of 128 atoms", "program": "VASP 6.6.1, with our DFT code for the band edges and the permittivity, and pydefect 0.10.1 for the correction", "known_error": "Twenty donors' levels were 0.15 eV from measured ones on average, but the seven deeper than 0.1 eV were 0.4 off and the worst 1.4; formation energies were 0.5 eV off for Schottky and Frenkel pairs, nearly all in halides, and a like calculation of neutral oxygen vacancies was 0.8 eV off; those tests had no larger supercell and no host whose gap r²SCAN closes."}, "notes": ["F₂ and O₂ are taken as no richer than at 1000 K and 1 bar, and all else is at 0 K.", "The remaining notes are on the crystal's structure and ground state.", "The gap of an oxide of Zn, Cd, In or tetravalent Sn in r²SCAN is often half the real one."], "caution": "Some of these results are doubtful; see the notes after them.", "structure": {"cell": {"a": 4.706}, "sites": [["Cd", "4a", 0, 0, 0], ["O", "4b", 0.5, 0.5, 0.5]], "relaxed_in": "r²SCAN", "starting_structure": "a measured one from the Crystallography Open Database"}, "values": {"host_band_gap_eV": 0.9, "stable_charges": [1, 0], "transition_levels": [{"charges": "+1/0", "above_valence_band_eV": 0.89, "below_conduction_band_eV": 0.01, "kind": "shallow donor"}], "formation_energy_with_fermi_level_at_valence_band_top_eV": {"+1": -1.89, "0": -0.99}, "formation_energy_with_fermi_level_in_mid_gap_eV": -1.44, "growth_for_these_energies": {"favours_the_defect": "most", "chemical_potentials_from_elements_at_0_K_eV": {"F": -3.75, "O": -2.51}, "in_equilibrium_with": ["elemental Cd", "solid Cd₄OF₆ from the Materials Project"]}}, "ground_state": {"method": "r²SCAN", "program": "our DFT code", "energy_above_hull_meV_per_atom": 0, "magnetic_order": "none"}, "notes_on_the_results": {"notes": ["Its formation energy is below zero at every Fermi level, so either the crystal takes up this defect in bulk, or a competing phase that would limit it isn't listed.", "Charges from +1 to −1 were calculated, in a supercell of 54 atoms whose images lie 10.0 Å apart. There, at one mean-value k-point, away from Γ, VASP relaxed nine defect structures with PBEsol, and then, with r²SCAN, the best at each charge that the defect held. A relaxation stops, often at its first step in the second functional, once it is predicted to gain under 4 meV more in the first or 8 meV in the second, and that gain is counted. One that runs out of steps may have up to 50 meV left. The size correction (after Kumagai and Oba) uses a static permittivity of 17.4. That permittivity may not be converged.", "Aligned by the mean electrostatic potential, HSE06's valence-band top lies 0.71 eV below r²SCAN's, and its conduction-band bottom 0.13 eV above r²SCAN's, whose gap is 0.06 eV with the supercell's settings. Unless it is said below, a deep level stays put while those edges move, so its depth changes by that edge's shift.", "With r²SCAN, VASP also relaxed the states that are stable or nearly so in a larger supercell, of 128 atoms whose images lie 13.3 Å apart, and corrected them likewise. That changed their energies by 0.00 eV at +1. The results include those changes, while the structures and any other state's energy are the first cell's. Counting from the valence-band top, the first cell alone gave (+1/0) shallow, under 0.01 eV from the conduction-band bottom by a hydrogen-like model.", "The level (+1/0) is shallow: no deeper state of its electron was found by a search that began in PBEsol, and a hydrogen-like model with a calculated band mass of 0.15 free-electron masses binds it by under 0.01 eV.", "At a charge of +1, it has 6 Cd at 2.45 Å, where O had 6 Cd at 2.35 Å.", "At a charge of −1 the extra electrons spread widely from each of the search's usual starting structures that settled in PBEsol, whose conduction band lies too low. So three distorted starting structures were relaxed again at a k-point where that band lies 1.19 eV higher. None gave a settled structure with those electrons localised in the gap. A DX centre isn't ruled out.", "With so narrow a gap in r²SCAN the bands are far from parabolic, so the band mass is rough, and so is a shallow level's depth. Only the nearest neighbours are listed, so longer bonds may be left out.", "The remaining notes are on the crystal's structure and ground state.", "Learned potentials relaxed some other structures of this formula and put them higher, and DFT didn't calculate them, so one may still be lower."]}, "run_times": {"this_property": ["Our DFT code, r²SCAN single point, 2 runs (2 atoms): 4 s (7×7×7 k-mesh) and 4 s (11×11×11 k-mesh) on 4 vCPUs (AMD EPYC).", "Our DFT code, r²SCAN single point with band energies, 3 runs (2 atoms): from 6 s (10×10×10 k-mesh, bands at 5 k-points) to 7 s (10×10×10 k-mesh, bands at 146 k-points) on 4 vCPUs (Intel Xeon), summing to 19 s.", "Our DFT code, HSE06 single point (2 atoms, 8×8×8 k-mesh): 4 s on 16 vCPUs (AMD EPYC).", "Our DFT code, r²SCAN DFPT Γ-point phonons, permittivity and Born charges with their ground state (2 atoms, 10×10×10 k-mesh, further k-points of its own for the field's response): 27 s on 4 vCPUs (Intel Xeon).", "pydefect, finite-size charge corrections, 9 runs: 2 to 3 s each on 4 vCPUs, summing to 19 s.", "Its runs, timed or not, include those on the perfect crystal, and any on an element, but not those behind its hull of competing phases."]}}